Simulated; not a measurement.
{"formula": "Rb4AuOI", "space_group": "Cmcm", "property": "relaxed structure and formation energy", "method": {"name": "r²SCAN+rVV10", "program": "our DFT code"}, "notes": ["A learned potential took the relaxation's first steps, and DFT finished it. No distortion of lower symmetry was looked for, except any that an order of spins or orbitals brings, so the crystal may be unstable against one.", "The values with spin–orbit coupling rest on a further run, with no atom moved. All the others leave it out. In our tests on six compounds, our DFT code and VASP differed by 0.01 eV per atom on average in the coupling's effect on the formation energy.", "The hull is built from a list of measured and predicted phases of these elements, in the same method. Most of those were relaxed by a learned potential and then loosely by DFT, which in a few left the potential's cell as it was.", "In our tests the cohesive energies of 22 transition metals missed by 0.4 eV per atom on average, and a compound carries its elements' errors in proportion.", "A label such as Rb1 counts that element's sites, in the structure's order.", "The formation energy is relative to bcc Rb, fcc Au, O₂ molecules and solid I₂.", "Our list of phases has no other structure of this formula, so none was compared."], "caution": "Some of these results are doubtful; see the notes after them.", "structure": {"cell": {"a": 7.71, "b": 17.628, "c": 7.702}, "sites": [["Rb", "4c", 0, 0.094, 0.25], ["Rb", "4c", 0, 0.398, 0.25], ["Rb", "8d", 0.25, 0.25, 0], ["Au", "4c", 0, 0.8892, 0.25], ["O", "4c", 0, 0.2462, 0.25], ["I", "4c", 0, 0.6031, 0.25]], "relaxed_in": "r²SCAN+rVV10", "before_relaxation": {"source": "a calculated one from the Alexandria database", "space_group": "Cmcm", "cell": {"a": 7.952, "b": 18.127, "c": 7.946}, "sites": [["Rb", "4c", 0, 0.0976, 0.25], ["Rb", "4c", 0, 0.3979, 0.25], ["Rb", "8d", 0.25, 0.25, 0], ["Au", "4c", 0, 0.8908, 0.25], ["O", "4c", 0, 0.2479, 0.25], ["I", "4c", 0, 0.6039, 0.25]]}}, "values": {"formation_energy_eV_per_atom": -1.037, "energy_above_hull_meV_per_atom": 35, "cohesive_energy_eV_per_atom": 2.67, "band_gap_eV": 0.99, "gap_is_direct": false, "least_direct_gap_eV": 1.23, "density_g_per_cm3": 4.33, "volume_Å3_per_atom": 37.39, "magnetic_order": "none", "formation_energy_with_spin_orbit_eV_per_atom": -1.013, "band_gap_with_spin_orbit_eV": 0.93, "least_direct_gap_with_spin_orbit_eV": 1.14, "dimensions_of_bonding": 3, "is_polar": false, "nearest_neighbours_Å": {"Rb–O": 2.68, "Rb–Au": 3.61, "Rb–I": 3.62}, "neighbours": {"Rb1": "1 O at 2.68 Å, 3 Au (1 at 3.61 and 2 at 3.86 Å), 2 I at 3.86 Å and 4 Rb at 3.87 Å", "Rb2": "1 O at 2.68 Å, 3 I (1 at 3.62 and 2 at 3.85 Å), 4 Rb at 3.77 Å and 2 Au at 3.86 Å", "Rb3": "2 O at 2.73 Å (180° apart), 2 Au at 3.67 Å, 2 I at 3.76 Å and 8 Rb at 3.77 to 3.87 Å", "Au": "9 Rb (1 at 3.61, 4 at 3.67 and 4 at 3.86 Å)", "O": "6 Rb (2 at 2.68 and 4 at 2.73 Å) [ORb₆ octahedron]", "I": "9 Rb at 3.62 to 3.86 Å"}, "lowest_mixture_of_other_formulas": [{"formula": "Rb3OI", "space_group": "P6_3/mmc", "share_of_atoms": 0.714, "formation_energy_eV_per_atom": -1.397}, {"formula": "RbAu", "space_group": "Cmcm", "share_of_atoms": 0.286, "formation_energy_eV_per_atom": -0.26, "structure_is_from": "Alexandria"}], "energy_above_that_mixture_meV_per_atom": 35}, "notes_on_the_results": {"notes": ["The RbAu in the mixture lies 20 meV per atom below a measured form, which is in space group Pm-3m (COD 1517938).", "No moments survive from a start with parallel spins.", "The band gap is indirect, from Γ to the zone-boundary point k = (0, 1, 0.5). The least direct gap lies at a point near k = (0.43, 0.58, 0.37). Here k is in the reciprocal axes of the conventional cell.", "In our tests on compounds of Rh, Ir, Pd, Pt or Au with oxygen or a halogen, so narrow a gap in r²SCAN+rVV10 was typically 45 to 65% narrower than HSE06's, which may itself be too wide."], "on_the_method": {"known_error": "On compounds with a large volume per atom in our tests, it missed measured formation enthalpies by 0.06 eV per atom and volumes by 1.7% on average. Its competing phases and elements may have used any of our builds. Put on one zero, their energies agreed within 0.13 meV per atom in nine of ten, but about one magnetic run in fifty ended in another state."}}, "run_times": {"relaxation_and_ground_state": ["The learned potential PET-MAD, first guess at the structure, which DFT may not use (14 atoms): 13 s on 4 vCPUs (AMD EPYC).", "Our DFT code, r²SCAN+rVV10 single point, 2 runs (14 atoms): 22 s (36 k-points) and 27 s (16 k-points, spin-polarised) on 4 vCPUs (Intel Xeon).", "Our DFT code, r²SCAN+rVV10 relaxation, 3 runs (14 atoms): from 7 s (36 k-points, 2 steps) to 13 s (90 k-points, 2 steps) on 16 vCPUs (Intel Xeon), summing to 28 s.", "Our DFT code, r²SCAN+rVV10 single point with band energies, 3 runs (14 atoms, 48 k-points): from 8 s (bands at 63 k-points) to 16 s (bands at 37 k-points) on 16 vCPUs, summing to 38 s.", "Our DFT code, r²SCAN+rVV10 single point with band energies (14 atoms, 48 k-points, bands at 5 k-points): 26 s on 4 vCPUs (Intel Xeon).", "Our DFT code, r²SCAN+rVV10+SOC single point with band energies (14 atoms, 36 k-points, bands at 12 k-points): 24 s on 16 vCPUs (Intel Xeon).", "Together these used 30 vCPU-minutes."]}}